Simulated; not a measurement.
{"series": "Oxygen vacancies in whole cells of amorphous In–Ga–Zn oxides with In:Zn = 1:1", "what_changes": "Ga's share of the cations, and the rate of cooling where the members' names differ in it", "about": "These values are gathered from the members' own records, and the series may have further members that aren't given here. A pair of members is compared in the methods that have both. The methods disagree on it if two put it in opposite orders, each by more than any stated margin, and it's otherwise too close to tell if one is within that margin. Signs are counted likewise. A percentage is null where the mean size is within the margin. Agreement between methods doesn't show that they're right.", "quantities": [{"quantity": "the mean over cells of the level (+2/0) between a cell's lowest forms, from the conduction edge, in eV", "methods_and_checks": ["Plane-wave PAW DFT, in periodic amorphous cells of about 72 metal atoms that a learned potential quenched and r²SCAN relaxed. r²SCAN found the structures, and the hybrids are single points there. DD-PBE0 has 1/ε∞ of exact exchange, and HISS is a double range-separated hybrid. \"HSE06, relaxed\" is no single point, but has each structure converged again in HSE06. The hybrids ran only at each cell's weightiest sites and saddles, of which there are mostly 10 to 25. The ionised vacancy's lowest site is the lowest of a search with a short anneal, net of any lasting gain that was found in the glass, and without changes that span the cell, which can lie lower. A neutral form counts only if it keeps its electrons, though one that gives them to the conduction band may lie lower. The methods share their cells, so they can agree on a difference that is only the cells' scatter, and the margin is only about one standard error of a difference. A formation energy has the Fermi level at the same method's conduction edge, with the atoms at rest, counts O from ½O₂ and H from ½H₂, and has Kumagai and Oba's correction for a charge's images, as the mean over the cell's converged structures at that charge. The level is the Fermi level at which the lowest forms that were found at the two charges tie, wherever they lie in the cell. It's counted from that edge, so one in the gap is negative. We found no measured thermodynamic level or formation energy of this defect in an amorphous film, so those and their trends with composition are unchecked. In crystalline ZnO, each method makes the vacancy deep, with no stable +1 charge, as is observed. Its filled level's depth there was 32% (1.0 eV) less than its absorption peak's energy in HSE06, which misses our bar of 0.8 eV, and 9 to 11% less in DD-PBE0 and HISS. With no bar set, 53 neutral vacancies' filled levels in amorphous InGaZnO₄ were compared with the mean optical depths of states in two sorts of transistor, which were put down to vacancies only by comparison with DFT. On average HSE06's were 17 and 31% too shallow, DD-PBE0's 36 and 13% too deep, and HISS's within 15%. HSE06's gap of amorphous InGaZnO₄ is 21% under measured ones, and DD-PBE0's and HISS's are 8 to 9% over."], "members": [{"member": "In:Ga:Zn = 1:0:1, cooled at 10 K/ps", "note": "7 cells have it, and the standard error is about 0.05. In 2 of those cells it rests on a trap that is shallow in r²SCAN, and half or more of such forms ionised in a larger cell.", "r²SCAN": 0.56, "HSE06": 0.38, "DD-PBE0": 0.08, "HISS": 0.08, "HSE06, relaxed": 0.34}, {"member": "In:Ga:Zn = 2:1:2, cooled at 10 K/ps", "note": "7 cells have it, and the standard error is about 0.07.", "r²SCAN": 0.52, "HSE06": 0.3, "DD-PBE0": -0.05, "HISS": 0.04, "HSE06, relaxed": 0.27}, {"member": "In:Ga:Zn = 1:1:1, cooled at 10 K/ps", "note": "8 cells have it, and the standard error is about 0.03.", "r²SCAN": 0.42, "HSE06": 0.2, "DD-PBE0": -0.19, "HISS": -0.1, "HSE06, relaxed": 0.17}, {"member": "In:Ga:Zn = 1:2:1, cooled at 10 K/ps", "note": "8 cells have it, and the standard error is about 0.07.", "r²SCAN": 0.29, "HSE06": 0.07, "DD-PBE0": -0.36, "HISS": -0.22, "HSE06, relaxed": 0.02}, {"member": "In:Ga:Zn = 1:4:1, cooled at 10 K/ps", "note": "8 cells have it, and the standard error is about 0.07.", "r²SCAN": 0.13, "HSE06": -0.1, "DD-PBE0": -0.56, "HISS": -0.38, "HSE06, relaxed": -0.13}], "agreement": {"margin": 0.09, "all methods": {"on_each_member's_sign": {"agree": 0, "disagree": 3, "too_close_to_tell": 2}, "on_each_pair's_order": {"agree": 9, "disagree": 0, "too_close_to_tell": 1}}, "HSE06 against r²SCAN": {"on_each_member's_sign": {"agree": 3, "disagree": 1, "too_close_to_tell": 1}, "on_each_pair's_order": {"agree": 9, "disagree": 0, "too_close_to_tell": 1}, "mean_difference": -0.214, "mean_absolute_difference_as_percent_of_the_mean_size": 55.7, "mean_absolute_difference_in_changes_between_members_as_percent_of_their_mean_size": 9.2}, "DD-PBE0 against r²SCAN": {"on_each_member's_sign": {"agree": 0, "disagree": 3, "too_close_to_tell": 2}, "on_each_pair's_order": {"agree": 9, "disagree": 0, "too_close_to_tell": 1}, "mean_difference": -0.6, "mean_absolute_difference_as_percent_of_the_mean_size": 156.2, "mean_absolute_difference_in_changes_between_members_as_percent_of_their_mean_size": 45.9}, "HISS against r²SCAN": {"on_each_member's_sign": {"agree": 0, "disagree": 3, "too_close_to_tell": 2}, "on_each_pair's_order": {"agree": 9, "disagree": 0, "too_close_to_tell": 1}, "mean_difference": -0.5, "mean_absolute_difference_as_percent_of_the_mean_size": 130.2, "mean_absolute_difference_in_changes_between_members_as_percent_of_their_mean_size": 10.1}, "HSE06, relaxed against r²SCAN": {"on_each_member's_sign": {"agree": 3, "disagree": 1, "too_close_to_tell": 1}, "on_each_pair's_order": {"agree": 9, "disagree": 0, "too_close_to_tell": 1}, "mean_difference": -0.25, "mean_absolute_difference_as_percent_of_the_mean_size": 65.1, "mean_absolute_difference_in_changes_between_members_as_percent_of_their_mean_size": 10.1}}}, {"quantity": "the mean over cells of a cell's lowest formation energy at charge +2, with the Fermi level at the conduction edge, in eV", "methods_and_checks": ["Plane-wave PAW DFT, in periodic amorphous cells of about 72 metal atoms that a learned potential quenched and r²SCAN relaxed. r²SCAN found the structures, and the hybrids are single points there. DD-PBE0 has 1/ε∞ of exact exchange, and HISS is a double range-separated hybrid. \"HSE06, relaxed\" is no single point, but has each structure converged again in HSE06. The hybrids ran only at each cell's weightiest sites and saddles, of which there are mostly 10 to 25. The ionised vacancy's lowest site is the lowest of a search with a short anneal, net of any lasting gain that was found in the glass, and without changes that span the cell, which can lie lower. A neutral form counts only if it keeps its electrons, though one that gives them to the conduction band may lie lower. The methods share their cells, so they can agree on a difference that is only the cells' scatter, and the margin is only about one standard error of a difference. A formation energy has the Fermi level at the same method's conduction edge, with the atoms at rest, counts O from ½O₂ and H from ½H₂, and has Kumagai and Oba's correction for a charge's images, as the mean over the cell's converged structures at that charge. The level is the Fermi level at which the lowest forms that were found at the two charges tie, wherever they lie in the cell. It's counted from that edge, so one in the gap is negative. We found no measured thermodynamic level or formation energy of this defect in an amorphous film, so those and their trends with composition are unchecked. In crystalline ZnO, each method makes the vacancy deep, with no stable +1 charge, as is observed. Its filled level's depth there was 32% (1.0 eV) less than its absorption peak's energy in HSE06, which misses our bar of 0.8 eV, and 9 to 11% less in DD-PBE0 and HISS. With no bar set, 53 neutral vacancies' filled levels in amorphous InGaZnO₄ were compared with the mean optical depths of states in two sorts of transistor, which were put down to vacancies only by comparison with DFT. On average HSE06's were 17 and 31% too shallow, DD-PBE0's 36 and 13% too deep, and HISS's within 15%. HSE06's gap of amorphous InGaZnO₄ is 21% under measured ones, and DD-PBE0's and HISS's are 8 to 9% over."], "members": [{"member": "In:Ga:Zn = 1:0:1, cooled at 10 K/ps", "note": "7 cells have it, and the standard error is about 0.09.", "r²SCAN": 1.43, "HSE06": 1.49, "DD-PBE0": 2.1, "HISS": 2.38, "HSE06, relaxed": 1.56}, {"member": "In:Ga:Zn = 2:1:2, cooled at 10 K/ps", "note": "7 cells have it, and the standard error is about 0.08.", "r²SCAN": 1.51, "HSE06": 1.69, "DD-PBE0": 2.42, "HISS": 2.57, "HSE06, relaxed": 1.75}, {"member": "In:Ga:Zn = 1:1:1, cooled at 10 K/ps", "note": "8 cells have it, and the standard error is about 0.07.", "r²SCAN": 1.94, "HSE06": 2.11, "DD-PBE0": 2.94, "HISS": 3.02, "HSE06, relaxed": 2.16}, {"member": "In:Ga:Zn = 1:2:1, cooled at 10 K/ps", "note": "8 cells have it, and the standard error is about 0.10.", "r²SCAN": 2.16, "HSE06": 2.38, "DD-PBE0": 3.31, "HISS": 3.3, "HSE06, relaxed": 2.45}, {"member": "In:Ga:Zn = 1:4:1, cooled at 10 K/ps", "note": "8 cells have it, and the standard error is about 0.12.", "r²SCAN": 2.58, "HSE06": 2.78, "DD-PBE0": 3.76, "HISS": 3.65, "HSE06, relaxed": 2.84}], "agreement": {"margin": 0.17, "all methods": {"on_each_member's_sign": {"agree": 5, "disagree": 0}, "on_each_pair's_order": {"agree": 9, "disagree": 0, "too_close_to_tell": 1}}, "HSE06 against r²SCAN": {"on_each_member's_sign": {"agree": 5, "disagree": 0}, "on_each_pair's_order": {"agree": 9, "disagree": 0, "too_close_to_tell": 1}, "mean_difference": 0.166, "mean_absolute_difference_as_percent_of_the_mean_size": 8.6, "mean_absolute_difference_in_changes_between_members_as_percent_of_their_mean_size": 11.9}, "DD-PBE0 against r²SCAN": {"on_each_member's_sign": {"agree": 5, "disagree": 0}, "on_each_pair's_order": {"agree": 9, "disagree": 0, "too_close_to_tell": 1}, "mean_difference": 0.982, "mean_absolute_difference_as_percent_of_the_mean_size": 51.0, "mean_absolute_difference_in_changes_between_members_as_percent_of_their_mean_size": 42.7}, "HISS against r²SCAN": {"on_each_member's_sign": {"agree": 5, "disagree": 0}, "on_each_pair's_order": {"agree": 9, "disagree": 0, "too_close_to_tell": 1}, "mean_difference": 1.06, "mean_absolute_difference_as_percent_of_the_mean_size": 55.1, "mean_absolute_difference_in_changes_between_members_as_percent_of_their_mean_size": 13.6}, "HSE06, relaxed against r²SCAN": {"on_each_member's_sign": {"agree": 5, "disagree": 0}, "on_each_pair's_order": {"agree": 9, "disagree": 0, "too_close_to_tell": 1}, "mean_difference": 0.228, "mean_absolute_difference_as_percent_of_the_mean_size": 11.9, "mean_absolute_difference_in_changes_between_members_as_percent_of_their_mean_size": 12.2}}}, {"quantity": "the mean over cells of a cell's lowest formation energy at charge 0, with the Fermi level at the conduction edge, in eV", "methods_and_checks": ["Plane-wave PAW DFT, in periodic amorphous cells of about 72 metal atoms that a learned potential quenched and r²SCAN relaxed. r²SCAN found the structures, and the hybrids are single points there. DD-PBE0 has 1/ε∞ of exact exchange, and HISS is a double range-separated hybrid. \"HSE06, relaxed\" is no single point, but has each structure converged again in HSE06. The hybrids ran only at each cell's weightiest sites and saddles, of which there are mostly 10 to 25. The ionised vacancy's lowest site is the lowest of a search with a short anneal, net of any lasting gain that was found in the glass, and without changes that span the cell, which can lie lower. A neutral form counts only if it keeps its electrons, though one that gives them to the conduction band may lie lower. The methods share their cells, so they can agree on a difference that is only the cells' scatter, and the margin is only about one standard error of a difference. A formation energy has the Fermi level at the same method's conduction edge, with the atoms at rest, counts O from ½O₂ and H from ½H₂, and has Kumagai and Oba's correction for a charge's images, as the mean over the cell's converged structures at that charge. The level is the Fermi level at which the lowest forms that were found at the two charges tie, wherever they lie in the cell. It's counted from that edge, so one in the gap is negative. We found no measured thermodynamic level or formation energy of this defect in an amorphous film, so those and their trends with composition are unchecked. In crystalline ZnO, each method makes the vacancy deep, with no stable +1 charge, as is observed. Its filled level's depth there was 32% (1.0 eV) less than its absorption peak's energy in HSE06, which misses our bar of 0.8 eV, and 9 to 11% less in DD-PBE0 and HISS. With no bar set, 53 neutral vacancies' filled levels in amorphous InGaZnO₄ were compared with the mean optical depths of states in two sorts of transistor, which were put down to vacancies only by comparison with DFT. On average HSE06's were 17 and 31% too shallow, DD-PBE0's 36 and 13% too deep, and HISS's within 15%. HSE06's gap of amorphous InGaZnO₄ is 21% under measured ones, and DD-PBE0's and HISS's are 8 to 9% over."], "members": [{"member": "In:Ga:Zn = 1:0:1, cooled at 10 K/ps", "note": "7 cells have it, and the standard error is about 0.08.", "r²SCAN": 2.54, "HSE06": 2.25, "DD-PBE0": 2.26, "HISS": 2.54, "HSE06, relaxed": 2.23}, {"member": "In:Ga:Zn = 2:1:2, cooled at 10 K/ps", "note": "7 cells have it, and the standard error is about 0.07.", "r²SCAN": 2.55, "HSE06": 2.29, "DD-PBE0": 2.33, "HISS": 2.64, "HSE06, relaxed": 2.3}, {"member": "In:Ga:Zn = 1:1:1, cooled at 10 K/ps", "note": "8 cells have it, and the standard error is about 0.08.", "r²SCAN": 2.78, "HSE06": 2.51, "DD-PBE0": 2.55, "HISS": 2.82, "HSE06, relaxed": 2.5}, {"member": "In:Ga:Zn = 1:2:1, cooled at 10 K/ps", "note": "8 cells have it, and the standard error is about 0.06.", "r²SCAN": 2.75, "HSE06": 2.53, "DD-PBE0": 2.6, "HISS": 2.86, "HSE06, relaxed": 2.49}, {"member": "In:Ga:Zn = 1:4:1, cooled at 10 K/ps", "note": "8 cells have it, and the standard error is about 0.09.", "r²SCAN": 2.83, "HSE06": 2.58, "DD-PBE0": 2.64, "HISS": 2.88, "HSE06, relaxed": 2.58}], "agreement": {"margin": 0.13, "all methods": {"on_each_member's_sign": {"agree": 5, "disagree": 0}, "on_each_pair's_order": {"agree": 6, "disagree": 0, "too_close_to_tell": 4}}, "HSE06 against r²SCAN": {"on_each_member's_sign": {"agree": 5, "disagree": 0}, "on_each_pair's_order": {"agree": 6, "disagree": 0, "too_close_to_tell": 4}, "mean_difference": -0.258, "mean_absolute_difference_as_percent_of_the_mean_size": 9.6, "mean_absolute_difference_in_changes_between_members_as_percent_of_their_mean_size": 19.8}, "DD-PBE0 against r²SCAN": {"on_each_member's_sign": {"agree": 5, "disagree": 0}, "on_each_pair's_order": {"agree": 6, "disagree": 0, "too_close_to_tell": 4}, "mean_difference": -0.214, "mean_absolute_difference_as_percent_of_the_mean_size": 8.0, "mean_absolute_difference_in_changes_between_members_as_percent_of_their_mean_size": 37.0}, "HISS against r²SCAN": {"on_each_member's_sign": {"agree": 5, "disagree": 0}, "on_each_pair's_order": {"agree": 6, "disagree": 0, "too_close_to_tell": 4}, "mean_difference": 0.058, "mean_absolute_difference_as_percent_of_the_mean_size": 2.2, "mean_absolute_difference_in_changes_between_members_as_percent_of_their_mean_size": 33.3}, "HSE06, relaxed against r²SCAN": {"on_each_member's_sign": {"agree": 5, "disagree": 0}, "on_each_pair's_order": {"agree": 6, "disagree": 0, "too_close_to_tell": 4}, "mean_difference": -0.27, "mean_absolute_difference_as_percent_of_the_mean_size": 10.0, "mean_absolute_difference_in_changes_between_members_as_percent_of_their_mean_size": 18.5}}}, {"quantity": "the mean over cells of the long-range barrier at charge +2, in eV", "methods_and_checks": ["Plane-wave PAW DFT, in periodic amorphous cells of about 72 metal atoms that a learned potential quenched and r²SCAN relaxed. r²SCAN found the structures, and the hybrids are single points there. DD-PBE0 has 1/ε∞ of exact exchange, and HISS is a double range-separated hybrid. \"HSE06, relaxed\" is no single point, but has each structure converged again in HSE06. The hybrids ran only at each cell's weightiest sites and saddles, of which there are mostly 10 to 25. The ionised vacancy's lowest site is the lowest of a search with a short anneal, net of any lasting gain that was found in the glass, and without changes that span the cell, which can lie lower. A neutral form counts only if it keeps its electrons, though one that gives them to the conduction band may lie lower. The methods share their cells, so they can agree on a difference that is only the cells' scatter, and the margin is only about one standard error of a difference. D is the diffusivity of one defect of charge +2 on a cell's network of hops, and the barrier is that of the lowest way across it. D is the vacancy's, as the net flow of O that it carries, and not a tracer's. D at the edge is for the Fermi level at the conduction edge, if the ionised vacancy freely becomes the cell's lowest neutral one, which is assumed not to move. That one's hops would raise it, and a lower neutral form would lower it. It leaves out the charge +1, and the change in vibrations between those two. We found no measured barrier or rate that is known to be this defect's, so these values are unchecked. Models of films' anneals and transistors' drift that were built on like calculations have missed their tests against measurements."], "members": [{"member": "In:Ga:Zn = 1:0:1, cooled at 10 K/ps", "note": "7 cells have it, and the standard error is about 0.05.", "r²SCAN": 1.17, "HSE06": 1.27, "DD-PBE0": 1.27, "HISS": 1.47, "HSE06, relaxed": 1.25}, {"member": "In:Ga:Zn = 2:1:2, cooled at 10 K/ps", "note": "7 cells have it, and the standard error is about 0.05.", "r²SCAN": 1.43, "HSE06": 1.46, "DD-PBE0": 1.48, "HISS": 1.66, "HSE06, relaxed": 1.46}, {"member": "In:Ga:Zn = 1:1:1, cooled at 10 K/ps", "note": "8 cells have it, and the standard error is about 0.06.", "r²SCAN": 1.35, "HSE06": 1.43, "DD-PBE0": 1.46, "HISS": 1.6, "HSE06, relaxed": 1.43}, {"member": "In:Ga:Zn = 1:2:1, cooled at 10 K/ps", "note": "8 cells have it, and the standard error is about 0.08.", "r²SCAN": 1.52, "HSE06": 1.56, "DD-PBE0": 1.57, "HISS": 1.67, "HSE06, relaxed": 1.56}, {"member": "In:Ga:Zn = 1:4:1, cooled at 10 K/ps", "note": "8 cells have it, and the standard error is about 0.12.", "r²SCAN": 1.45, "HSE06": 1.55, "DD-PBE0": 1.62, "HISS": 1.81, "HSE06, relaxed": 1.56}], "agreement": {"margin": 0.17, "all methods": {"on_each_member's_sign": {"agree": 5, "disagree": 0}, "on_each_pair's_order": {"agree": 3, "disagree": 0, "too_close_to_tell": 7}}, "HSE06 against r²SCAN": {"on_each_member's_sign": {"agree": 5, "disagree": 0}, "on_each_pair's_order": {"agree": 3, "disagree": 0, "too_close_to_tell": 7}, "mean_difference": 0.07, "mean_absolute_difference_as_percent_of_the_mean_size": 5.1, "mean_absolute_difference_in_changes_between_members_as_percent_of_their_mean_size": null}, "DD-PBE0 against r²SCAN": {"on_each_member's_sign": {"agree": 5, "disagree": 0}, "on_each_pair's_order": {"agree": 4, "disagree": 0, "too_close_to_tell": 6}, "mean_difference": 0.096, "mean_absolute_difference_as_percent_of_the_mean_size": 6.9, "mean_absolute_difference_in_changes_between_members_as_percent_of_their_mean_size": null}, "HISS against r²SCAN": {"on_each_member's_sign": {"agree": 5, "disagree": 0}, "on_each_pair's_order": {"agree": 3, "disagree": 0, "too_close_to_tell": 7}, "mean_difference": 0.258, "mean_absolute_difference_as_percent_of_the_mean_size": 18.6, "mean_absolute_difference_in_changes_between_members_as_percent_of_their_mean_size": null}, "HSE06, relaxed against r²SCAN": {"on_each_member's_sign": {"agree": 5, "disagree": 0}, "on_each_pair's_order": {"agree": 4, "disagree": 0, "too_close_to_tell": 6}, "mean_difference": 0.068, "mean_absolute_difference_as_percent_of_the_mean_size": 4.9, "mean_absolute_difference_in_changes_between_members_as_percent_of_their_mean_size": null}}}, {"quantity": "the mean over cells of the formation energy at charge +2 at the top of the lowest way of hops across a cell, with the Fermi level at the conduction edge, in eV", "methods_and_checks": ["Plane-wave PAW DFT, in periodic amorphous cells of about 72 metal atoms that a learned potential quenched and r²SCAN relaxed. r²SCAN found the structures, and the hybrids are single points there. DD-PBE0 has 1/ε∞ of exact exchange, and HISS is a double range-separated hybrid. \"HSE06, relaxed\" is no single point, but has each structure converged again in HSE06. The hybrids ran only at each cell's weightiest sites and saddles, of which there are mostly 10 to 25. The ionised vacancy's lowest site is the lowest of a search with a short anneal, net of any lasting gain that was found in the glass, and without changes that span the cell, which can lie lower. A neutral form counts only if it keeps its electrons, though one that gives them to the conduction band may lie lower. The methods share their cells, so they can agree on a difference that is only the cells' scatter, and the margin is only about one standard error of a difference. A formation energy has the Fermi level at the same method's conduction edge, with the atoms at rest, counts O from ½O₂ and H from ½H₂, and has Kumagai and Oba's correction for a charge's images, as the mean over the cell's converged structures at that charge. The level is the Fermi level at which the lowest forms that were found at the two charges tie, wherever they lie in the cell. It's counted from that edge, so one in the gap is negative. We found no measured barrier or rate that is known to be this defect's, so these values are unchecked. Models of films' anneals and transistors' drift that were built on like calculations have missed their tests against measurements."], "members": [{"member": "In:Ga:Zn = 1:0:1, cooled at 10 K/ps", "note": "7 cells have it, and the standard error is about 0.10.", "r²SCAN": 2.6, "HSE06": 2.77, "DD-PBE0": 3.37, "HISS": 3.85, "HSE06, relaxed": 2.82}, {"member": "In:Ga:Zn = 2:1:2, cooled at 10 K/ps", "note": "6 cells have it, and the standard error is about 0.06.", "r²SCAN": 2.93, "HSE06": 3.13, "DD-PBE0": 3.89, "HISS": 4.22, "HSE06, relaxed": 3.2}, {"member": "In:Ga:Zn = 1:1:1, cooled at 10 K/ps", "note": "8 cells have it, and the standard error is about 0.07.", "r²SCAN": 3.29, "HSE06": 3.54, "DD-PBE0": 4.4, "HISS": 4.61, "HSE06, relaxed": 3.59}, {"member": "In:Ga:Zn = 1:2:1, cooled at 10 K/ps", "note": "8 cells have it, and the standard error is about 0.12.", "r²SCAN": 3.68, "HSE06": 3.94, "DD-PBE0": 4.89, "HISS": 4.97, "HSE06, relaxed": 4.0}, {"member": "In:Ga:Zn = 1:4:1, cooled at 10 K/ps", "note": "8 cells have it, and the standard error is about 0.11.", "r²SCAN": 4.03, "HSE06": 4.34, "DD-PBE0": 5.38, "HISS": 5.46, "HSE06, relaxed": 4.39}], "agreement": {"margin": 0.16, "all methods": {"on_each_member's_sign": {"agree": 5, "disagree": 0}, "on_each_pair's_order": {"agree": 10, "disagree": 0}}, "HSE06 against r²SCAN": {"on_each_member's_sign": {"agree": 5, "disagree": 0}, "on_each_pair's_order": {"agree": 10, "disagree": 0}, "mean_difference": 0.238, "mean_absolute_difference_as_percent_of_the_mean_size": 7.2, "mean_absolute_difference_in_changes_between_members_as_percent_of_their_mean_size": 9.4}, "DD-PBE0 against r²SCAN": {"on_each_member's_sign": {"agree": 5, "disagree": 0}, "on_each_pair's_order": {"agree": 10, "disagree": 0}, "mean_difference": 1.08, "mean_absolute_difference_as_percent_of_the_mean_size": 32.7, "mean_absolute_difference_in_changes_between_members_as_percent_of_their_mean_size": 39.1}, "HISS against r²SCAN": {"on_each_member's_sign": {"agree": 5, "disagree": 0}, "on_each_pair's_order": {"agree": 10, "disagree": 0}, "mean_difference": 1.32, "mean_absolute_difference_as_percent_of_the_mean_size": 39.8, "mean_absolute_difference_in_changes_between_members_as_percent_of_their_mean_size": 10.8}, "HSE06, relaxed against r²SCAN": {"on_each_member's_sign": {"agree": 5, "disagree": 0}, "on_each_pair's_order": {"agree": 10, "disagree": 0}, "mean_difference": 0.294, "mean_absolute_difference_as_percent_of_the_mean_size": 8.9, "mean_absolute_difference_in_changes_between_members_as_percent_of_their_mean_size": 9.1}}}, {"quantity": "the mean over cells of log10 of D, in cm²/s, at 300 °C", "methods_and_checks": ["Plane-wave PAW DFT, in periodic amorphous cells of about 72 metal atoms that a learned potential quenched and r²SCAN relaxed. r²SCAN found the structures, and the hybrids are single points there. DD-PBE0 has 1/ε∞ of exact exchange, and HISS is a double range-separated hybrid. \"HSE06, relaxed\" is no single point, but has each structure converged again in HSE06. The hybrids ran only at each cell's weightiest sites and saddles, of which there are mostly 10 to 25. The ionised vacancy's lowest site is the lowest of a search with a short anneal, net of any lasting gain that was found in the glass, and without changes that span the cell, which can lie lower. A neutral form counts only if it keeps its electrons, though one that gives them to the conduction band may lie lower. The methods share their cells, so they can agree on a difference that is only the cells' scatter, and the margin is only about one standard error of a difference. D is the diffusivity of one defect of charge +2 on a cell's network of hops, and the barrier is that of the lowest way across it. D is the vacancy's, as the net flow of O that it carries, and not a tracer's. D at the edge is for the Fermi level at the conduction edge, if the ionised vacancy freely becomes the cell's lowest neutral one, which is assumed not to move. That one's hops would raise it, and a lower neutral form would lower it. It leaves out the charge +1, and the change in vibrations between those two. We found no measured barrier or rate that is known to be this defect's, so these values are unchecked. Models of films' anneals and transistors' drift that were built on like calculations have missed their tests against measurements."], "members": [{"member": "In:Ga:Zn = 1:0:1, cooled at 10 K/ps", "note": "7 cells have it, and the standard error is about 0.4.", "r²SCAN": -12.4, "HSE06": -12.9, "DD-PBE0": -12.9, "HISS": -13.9, "HSE06, relaxed": -12.7}, {"member": "In:Ga:Zn = 2:1:2, cooled at 10 K/ps", "note": "7 cells have it, and the standard error is about 0.5.", "r²SCAN": -14.1, "HSE06": -14.1, "DD-PBE0": -14.2, "HISS": -15.5, "HSE06, relaxed": -14.1}, {"member": "In:Ga:Zn = 1:1:1, cooled at 10 K/ps", "note": "8 cells have it, and the standard error is about 0.4.", "r²SCAN": -13.0, "HSE06": -13.5, "DD-PBE0": -13.6, "HISS": -14.9, "HSE06, relaxed": -13.4}, {"member": "In:Ga:Zn = 1:2:1, cooled at 10 K/ps", "note": "8 cells have it, and the standard error is about 0.7.", "r²SCAN": -15.0, "HSE06": -15.0, "DD-PBE0": -15.2, "HISS": -16.0, "HSE06, relaxed": -15.0}, {"member": "In:Ga:Zn = 1:4:1, cooled at 10 K/ps", "note": "8 cells have it, and the standard error is about 1.3.", "r²SCAN": -13.8, "HSE06": -14.7, "DD-PBE0": -15.4, "HISS": -17.0, "HSE06, relaxed": -14.7}], "agreement": {"margin": 1.84, "all methods": {"on_each_member's_sign": {"agree": 5, "disagree": 0}, "on_each_pair's_order": {"agree": 1, "disagree": 0, "too_close_to_tell": 9}}, "HSE06 against r²SCAN": {"on_each_member's_sign": {"agree": 5, "disagree": 0}, "on_each_pair's_order": {"agree": 1, "disagree": 0, "too_close_to_tell": 9}, "mean_difference": -0.38, "mean_absolute_difference_as_percent_of_the_mean_size": 2.8, "mean_absolute_difference_in_changes_between_members_as_percent_of_their_mean_size": null}, "DD-PBE0 against r²SCAN": {"on_each_member's_sign": {"agree": 5, "disagree": 0}, "on_each_pair's_order": {"agree": 1, "disagree": 0, "too_close_to_tell": 9}, "mean_difference": -0.6, "mean_absolute_difference_as_percent_of_the_mean_size": 4.4, "mean_absolute_difference_in_changes_between_members_as_percent_of_their_mean_size": null}, "HISS against r²SCAN": {"on_each_member's_sign": {"agree": 5, "disagree": 0}, "on_each_pair's_order": {"agree": 1, "disagree": 0, "too_close_to_tell": 9}, "mean_difference": -1.8, "mean_absolute_difference_as_percent_of_the_mean_size": 13.2, "mean_absolute_difference_in_changes_between_members_as_percent_of_their_mean_size": null}, "HSE06, relaxed against r²SCAN": {"on_each_member's_sign": {"agree": 5, "disagree": 0}, "on_each_pair's_order": {"agree": 1, "disagree": 0, "too_close_to_tell": 9}, "mean_difference": -0.32, "mean_absolute_difference_as_percent_of_the_mean_size": 2.3, "mean_absolute_difference_in_changes_between_members_as_percent_of_their_mean_size": null}}}, {"quantity": "the mean over cells of log10 of D at the edge, in cm²/s, at 300 °C", "methods_and_checks": ["Plane-wave PAW DFT, in periodic amorphous cells of about 72 metal atoms that a learned potential quenched and r²SCAN relaxed. r²SCAN found the structures, and the hybrids are single points there. DD-PBE0 has 1/ε∞ of exact exchange, and HISS is a double range-separated hybrid. \"HSE06, relaxed\" is no single point, but has each structure converged again in HSE06. The hybrids ran only at each cell's weightiest sites and saddles, of which there are mostly 10 to 25. The ionised vacancy's lowest site is the lowest of a search with a short anneal, net of any lasting gain that was found in the glass, and without changes that span the cell, which can lie lower. A neutral form counts only if it keeps its electrons, though one that gives them to the conduction band may lie lower. The methods share their cells, so they can agree on a difference that is only the cells' scatter, and the margin is only about one standard error of a difference. D is the diffusivity of one defect of charge +2 on a cell's network of hops, and the barrier is that of the lowest way across it. D is the vacancy's, as the net flow of O that it carries, and not a tracer's. D at the edge is for the Fermi level at the conduction edge, if the ionised vacancy freely becomes the cell's lowest neutral one, which is assumed not to move. That one's hops would raise it, and a lower neutral form would lower it. It leaves out the charge +1, and the change in vibrations between those two. We found no measured barrier or rate that is known to be this defect's, so these values are unchecked. Models of films' anneals and transistors' drift that were built on like calculations have missed their tests against measurements."], "members": [{"member": "In:Ga:Zn = 1:0:1, cooled at 10 K/ps", "note": "7 cells have it, and the standard error is about 0.5.", "r²SCAN": -12.4, "HSE06": -12.9, "DD-PBE0": -13.1, "HISS": -14.1, "HSE06, relaxed": -12.7}, {"member": "In:Ga:Zn = 2:1:2, cooled at 10 K/ps", "note": "7 cells have it, and the standard error is about 0.5.", "r²SCAN": -14.1, "HSE06": -14.1, "HSE06, relaxed": -14.1}, {"member": "In:Ga:Zn = 1:1:1, cooled at 10 K/ps", "note": "8 cells have it, and the standard error is about 0.6.", "r²SCAN": -13.0, "HSE06": -13.5, "HSE06, relaxed": -13.4}, {"member": "In:Ga:Zn = 1:2:1, cooled at 10 K/ps", "note": "8 cells have it, and the standard error is about 0.9.", "r²SCAN": -15.0}, {"member": "In:Ga:Zn = 1:4:1, cooled at 10 K/ps", "note": "8 cells have it, and the standard error is about 1.1.", "r²SCAN": -13.9}]}]}